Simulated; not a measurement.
{"formula": "BaCuInF7", "space_group": "C2/c", "property": "magnetic ground state among collinear orders", "method": {"name": "r²SCAN", "program": "dft", "known_error": "On insulators without a U in our tests, it told rightly whether a magnet has a net moment or is an antiferromagnet in 124 of 135, missed measured ordered moments by 0.4 μB on average, and gave an order to 9 of 22 that really have none. Its competing phases and elements may have used one too. Put on one zero, their energies agreed within 0.13 meV per atom in nine of ten, but about one magnetic run in fifty ended in another state."}, "notes": ["The moments are spins alone, and a site's is that within a sphere whose radius is about 0.4 of its atom's shortest bond.", "A label such as F2 counts that element's sites, in the structure's order."], "caution": "Some of these results are doubtful; see the notes after them.", "values": {"magnetic_order": "antiferromagnetic", "kind_of_order_is_decided_in_this_method": false, "net_moment_μB_per_formula_unit": 0.0, "site_moments_μB": {"Cu": [0.76, -0.76], "F2": [0.06, -0.06], "F4": [0.05, -0.05]}, "list_of_orders": [{"order": "the ground state's order (spins opposed in all of the Cu–Cu pairs at 3.97 Å, none at 6.16 Å and all at 6.78 Å)", "energy_meV_per_magnetic_atom": -0.3}, {"order": "spins opposed in half of the Cu–Cu pairs at 3.97 Å, half at 6.16 Å and all at 6.78 Å", "energy_meV_per_magnetic_atom": -0.3}, {"order": "spins opposed in none of the Cu–Cu pairs at 3.97 Å, all at 6.16 Å and all at 6.78 Å", "energy_meV_per_magnetic_atom": -0.2}, {"order": "parallel spins", "energy_meV_per_magnetic_atom": 0}]}, "structure": {"cell": {"a": 9.583, "b": 9.581, "c": 7.747, "beta": 126.76}, "sites": [["Ba", "4e", 0, 0.3882, 0.25], ["Cu", "4c", 0.25, 0.25, 0], ["In", "4a", 0, 0, 0], ["F", "4e", 0, 0.9019, 0.25], ["F", "8f", 0.116, 0.3848, 0.0101], ["F", "8f", 0.1428, 0.1532, 0.4962], ["F", "8f", 0.2255, 0.1233, 0.1797]], "relaxed_in": "r²SCAN", "starting_structure": "a calculated one from the Materials Project"}, "ground_state": {"method": "r²SCAN", "program": "dft", "energy_above_hull_meV_per_atom": 9}, "notes_on_the_results": {"notes": ["By their coarse meshes of k-points, the list's energies can be several meV off.", "The lowest orders that were compared lie within 1 meV per magnetic atom of each other, so in this method the crystal would order only below about 10 K, if at all, unless other pairs of spins couple more strongly.", "The magnetic order is undecided, since the lowest states are too close to rank with confidence. One of them has a net moment of 1.0 μB per formula unit, and the values are for another. Spins are opposed in all of the Cu–Cu pairs at 3.97 Å. The spins form alternating (100) layers, 3.8 Å apart.", "This is the lowest state found from seven collinear starts. The list's distances and energies, per Cu, are from rougher runs with fewer k-points, on the structure relaxed from parallel spins. With the full k-points, and relaxed only where that promised a gain, this state lies 0.3 meV per Cu below parallel spins. Relaxing this order promised next to no gain, so its structure is the one to which the parallel start relaxed. The gap depends on the order: in r²SCAN and on the same k-points, another state, with a net moment of 1.0 μB per formula unit, has a gap that is 0.13 eV narrower. The list leaves out further states, from 0.0 up.", "Without a U, the gap in r²SCAN of a compound with moments on an open d shell can be several times too narrow."]}}